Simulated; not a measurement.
{"series": "B in place of the Si on the dangling bonds in a stack of Si₃N₄ on the polar faces of Al₀.₂₅Ga₀.₇₅N", "what_changes": "the site", "about": "These values are gathered from the members' own records, and the series may have further members that aren't given here. A pair of members is compared in the methods that have both. The methods disagree on it if two put it in opposite orders, each by more than any stated margin, and it's otherwise too close to tell if one is within that margin. Signs are counted likewise. A percentage is null where the mean size is within the margin. Agreement between methods doesn't show that they're right.", "quantities": [{"quantity": "the energy that passivation takes up, in eV, with atoms exchanged with their elements and the Fermi level at mid-gap in Al₀.₂₅Ga₀.₇₅N", "methods_and_checks": ["Plane-wave PAW DFT, with waves that fade out about a cutoff of 510 eV and end at 561, the one k-point (¼, ¼, ¼) and 0.01 eV of Gaussian smearing. The meta-GGA r²SCAN and the screened hybrid HSE06 each relaxed all the atoms, at a fixed lattice. The learned potential PET-MAD proposed the forms. Each defect is in its lowest held charge, and a group such as OH is whole unless a note says otherwise. A layer's band edges are calculated apart, in the same functional on a k-mesh, and lined up by the potential at its inner atoms. They are the bulk material's, and lack a thin layer's confinement, though a monolayer's are those of the lone sheet. A crystal's have r²SCAN's shift from spin–orbit coupling, which nothing else has, and a glass's lie in the tails of its bands. Against 10 measured activation energies of H₂'s reaction with dangling bonds and of the H's loss, with zero-point terms, HSE06 was 0.35 eV off on average (16% of their size). That missed our marks, but beat predicting no change between like cases. The others' mean misses were: HISS 0.36 eV (17%), r²SCAN 0.39 eV (18%). At the Si and Ge of a channel, its barriers counted from H₂ in the gas were on average 0.33 eV too low (21%), and its energies to free an H atom 0.48 eV too high (18%). Some of the measured barriers count from H₂ dissolved in the oxide, which could move that first error by 0.1 eV (6%) either way. Those are all in Si, SiGe, SiC or SiO₂, and no other material's, passivant's or step's energy was checked. r²SCAN's anharmonic X–H stretches were on average 2.6% from 12 measured ones, some of them on free surfaces. That failed our check, as it did no better between like cases than predicting no change. Against 10 measured levels of dangling bonds at Si and SiC under SiO₂, HSE06 was 0.58 eV off on average (28% of the gap). That failed our check, as it did no better between like cases than predicting no change. On Si its +1/0 levels were on average 0.31 eV too low (28%), and its 0/−1 levels 0.13 eV too high (12%). On SiC those of a C adatom over a second-layer C, which may not be the measured centre, were 2.01 eV too high (62%). On the hollow site, which was tried afterwards, its +1/0 level was 0.43 eV too low (13%), and its 0/−1 level 0.92 eV too high (28%). Against 46 measured levels of main-group defects in bulk crystals, placed in the middle of such stacks' channels, HSE06 gave a value for 43, and was 0.13 eV off on average (7% of the gap). That missed our marks, but beat predicting no change between like cases. Against 24 measured levels of transition metals placed likewise, HSE06 was 0.18 eV off on average (13% of the gap). That passed our check. Against 9 measured levels in insulators, which are less surely assigned, HSE06 gave a value for 7, and was 0.54 eV off on average (8% of the insulator's calculated gap), mostly too low. That missed our marks, but beat predicting no change between like cases. Against 36 measured valence offsets at insulators, HSE06 was 0.73 eV off on average (36% of their size), mostly too low. That missed our marks, but beat predicting no change between like cases. HSE06's isotropic hyperfine couplings were a median of 22% from 9 measured ones. That missed our marks, but beat predicting no change between like cases. For Si₃N₄ on the polar faces of Al₀.₂₅Ga₀.₇₅N, the HSE06 barrier for holes from Al₀.₂₅Ga₀.₇₅N into amorphous Si₃N₄, at its (0001) face, is 0.83 eV (19% of the latter layer's calculated gap) under one laboratory's measurement. For Si₃N₄ on the polar faces of Al₀.₂₅Ga₀.₇₅N, the HSE06 barrier for electrons from Al₀.₂₅Ga₀.₇₅N into amorphous Si₃N₄, at its (0001) face, is 0.70 eV (94%) over one laboratory's measurement. At the nitride's K centre (a dangling bond on Si with three N behind it), HSE06 had the neutral's spin on that Si, as measured, at 6 of 6 sites, and the measured negative U at 2 of 6 sites (with no value at 1). The mean of its two levels was 1.22 eV too low (27% of the gap). This is no independent check. "], "members": [{"member": "a dangling bond on Si, backed by three N, at H166, 5.1 Å into the amorphous Si₃N₄ from interface 2, the N face, (000-1), of Al₀.₂₅Ga₀.₇₅N under Si₃N₄", "HSE06": -1.52, "HISS": -1.43, "r²SCAN": -1.35}, {"member": "a dangling bond on Si, backed by three N, at H168, 1.0 Å into the amorphous Si₃N₄ from interface 2, the N face, (000-1), of Al₀.₂₅Ga₀.₇₅N under Si₃N₄", "note": "At mid-gap HSE06 has the charge +1 when bare, and 0 with the passivant.", "HSE06": 0.51, "HISS": 0.54, "r²SCAN": 0.34}], "agreement": {"margin": 0.05, "all methods": {"on_each_member's_sign": {"agree": 2, "disagree": 0}, "on_each_pair's_order": {"agree": 1, "disagree": 0}}, "HISS against HSE06": {"on_each_member's_sign": {"agree": 2, "disagree": 0}, "on_each_pair's_order": {"agree": 1, "disagree": 0}, "mean_difference": 0.06, "mean_absolute_difference_as_percent_of_the_mean_size": 5.9, "mean_absolute_difference_in_changes_between_members_as_percent_of_their_mean_size": 3.0}, "r²SCAN against HSE06": {"on_each_member's_sign": {"agree": 2, "disagree": 0}, "on_each_pair's_order": {"agree": 1, "disagree": 0}, "mean_difference": 0.0, "mean_absolute_difference_as_percent_of_the_mean_size": 16.7, "mean_absolute_difference_in_changes_between_members_as_percent_of_their_mean_size": 16.7}}}]}